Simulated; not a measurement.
{"formula": "Y4Al4O11", "space_group": "Pm", "property": "Raman spectrum", "method": {"name": "harmonic modes at Γ, from force constants, Born charges and Raman tensors by perturbation theory in r²SCAN, with Placzek's formula for a powder's areas at 532 nm and 300 K, off resonance", "program": "The DFT code, with our own scripts for the modes, their symmetries and their areas", "known_error": "In our tests on 40 insulators, half of 110 measured Raman lines were met within 1.4%, and nine in ten within 7%; the line of largest area was the one that is measured strongest in 8 of 10 crystals (whose spectra we took from memory), and no efficiency was set against a measured one."}, "notes": ["Strongest means of largest area. Widths aren't calculated, and a narrow line may stand taller.", "Only a few kinds of bond are examined in naming a mode's motion, so it may also stretch others.", "Stability away from Γ wasn't calculated.", "The remaining notes are on the crystal's structure and ground state.", "The gap in r²SCAN is typically 20 to 30% too narrow, by our tests."], "caution": "Some of these results are doubtful; see the notes after them.", "structure": {"cell": {"a": 5.176, "b": 7.346, "c": 5.321, "beta": 90.16}, "sites": [["Y", "1a", 0, 0, 0], ["Y", "1a", 0.4789, 0, 0.5011], ["Y", "1b", 0.4996, 0.5, 0.6038], ["Y", "1b", 0.9801, 0.5, 0.1088], ["Al", "2c", 0.4905, 0.2509, 0.0527], ["Al", "2c", 0.9896, 0.2525, 0.554], ["O", "1a", 0.571, 0, 0.075], ["O", "1a", 0.9085, 0, 0.5735], ["O", "1b", 0.4084, 0.5, 0.0314], ["O", "2c", 0.1967, 0.2087, 0.2599], ["O", "2c", 0.2845, 0.208, 0.7585], ["O", "2c", 0.6969, 0.2939, 0.3463], ["O", "2c", 0.7841, 0.2918, 0.8473]], "relaxed_in": "r²SCAN", "starting_structure": "a calculated one from the Open Quantum Materials Database"}, "values": {"lines_allowed_by_symmetry": 54, "strongest_line_cm-1": 142, "strongest_line_percent_of_area": 16, "strongest_line_efficiency_1e-9_per_cm_per_sr": 360, "total_efficiency_1e-9_per_cm_per_sr": 2300, "lines": [{"frequency_cm-1": 128, "symmetry": "A′", "area_percent_of_strongest": 81, "kinetic_energy_and_motion": "Y 93%"}, {"frequency_cm-1": 132, "symmetry": "A″", "area_percent_of_strongest": 9, "kinetic_energy_and_motion": "Y 90%"}, {"frequency_cm-1": 142, "symmetry": "A′", "area_percent_of_strongest": 100, "kinetic_energy_and_motion": "Y 92%"}, {"frequency_cm-1": 159, "symmetry": "A′", "area_percent_of_strongest": 4, "kinetic_energy_and_motion": "Y 89%"}, {"frequency_cm-1": 164, "symmetry": "A′", "area_percent_of_strongest": 43, "kinetic_energy_and_motion": "Y 85%"}, {"frequency_cm-1": 186, "symmetry": "A′", "area_percent_of_strongest": 15, "kinetic_energy_and_motion": "Y 83%, O 16%"}, {"frequency_cm-1": 194, "symmetry": "A″", "area_percent_of_strongest": 11, "kinetic_energy_and_motion": "Y 97%"}, {"frequency_cm-1": 205, "symmetry": "A′", "area_percent_of_strongest": 19, "kinetic_energy_and_motion": "Y 97%"}, {"frequency_cm-1": 226, "symmetry": "A′", "area_percent_of_strongest": 9, "kinetic_energy_and_motion": "Y 44%, O 43%"}, {"frequency_cm-1": 227, "symmetry": "A″", "area_percent_of_strongest": 4, "kinetic_energy_and_motion": "Y 60%, O 35%"}, {"frequency_cm-1": 232, "symmetry": "A″", "area_percent_of_strongest": 4, "kinetic_energy_and_motion": "Y 58%, O 32%"}, {"frequency_cm-1": 236, "symmetry": "A″", "area_percent_of_strongest": 3, "kinetic_energy_and_motion": "O 53%, Al 38%"}, {"frequency_cm-1": 248, "symmetry": "A′", "area_percent_of_strongest": 6, "kinetic_energy_and_motion": "Y 45%, O 39%, Al 16%"}, {"frequency_cm-1": 248, "symmetry": "A″", "area_percent_of_strongest": 14, "kinetic_energy_and_motion": "O 97%"}, {"frequency_cm-1": 257, "symmetry": "A″", "area_percent_of_strongest": 1, "kinetic_energy_and_motion": "Al 47%, O 44%"}, {"frequency_cm-1": 264, "symmetry": "A′", "area_percent_of_strongest": 21, "kinetic_energy_and_motion": "O 81%, Y 19%"}, {"frequency_cm-1": 274, "symmetry": "A′", "area_percent_of_strongest": 22, "kinetic_energy_and_motion": "O 96%"}, {"frequency_cm-1": 299, "symmetry": "A″", "area_percent_of_strongest": 2, "kinetic_energy_and_motion": "Al 64%, O 34%"}, {"frequency_cm-1": 319, "symmetry": "A′", "area_percent_of_strongest": 21, "kinetic_energy_and_motion": "Al 60%, O 39%"}, {"frequency_cm-1": 339, "symmetry": "A′", "area_percent_of_strongest": 60, "kinetic_energy_and_motion": "O 96%"}, {"frequency_cm-1": 355, "symmetry": "A″", "area_percent_of_strongest": "<1", "kinetic_energy_and_motion": "O 76%, Al 22%"}, {"frequency_cm-1": 359, "symmetry": "A′", "area_percent_of_strongest": 3, "kinetic_energy_and_motion": "O 80%, Al 16%"}, {"frequency_cm-1": 376, "symmetry": "A″", "area_percent_of_strongest": 4, "kinetic_energy_and_motion": "O 89%"}, {"frequency_cm-1": 382, "symmetry": "A′", "area_percent_of_strongest": 7, "kinetic_energy_and_motion": "O 79%, Al 17%"}, {"frequency_cm-1": 392, "symmetry": "A′", "area_percent_of_strongest": 27, "kinetic_energy_and_motion": "O 85%"}, {"frequency_cm-1": 396, "symmetry": "A″", "area_percent_of_strongest": 3, "kinetic_energy_and_motion": "O 85%"}, {"frequency_cm-1": 414, "symmetry": "A″", "area_percent_of_strongest": "<1", "kinetic_energy_and_motion": "Al 53%, O 46%"}, {"frequency_cm-1": 414, "symmetry": "A′", "area_percent_of_strongest": 3, "kinetic_energy_and_motion": "O 78%, Al 17%"}, {"frequency_cm-1": 427, "symmetry": "A′", "area_percent_of_strongest": 2, "kinetic_energy_and_motion": "O 59%, Al 40%"}, {"frequency_cm-1": 431, "symmetry": "A′", "area_percent_of_strongest": 4, "kinetic_energy_and_motion": "Al 51%, O 48%; stretches Al–O"}, {"frequency_cm-1": 432, "symmetry": "A″", "area_percent_of_strongest": "<1", "kinetic_energy_and_motion": "O 50%, Al 48%"}, {"frequency_cm-1": 441, "symmetry": "A″", "area_percent_of_strongest": 1, "kinetic_energy_and_motion": "O 54%, Al 45%; stretches Al–O"}, {"frequency_cm-1": 455, "symmetry": "A′", "area_percent_of_strongest": 14, "kinetic_energy_and_motion": "O 50%, Al 47%; stretches Al–O"}, {"frequency_cm-1": 463, "symmetry": "A′", "area_percent_of_strongest": 4, "kinetic_energy_and_motion": "O 82%, Al 18%; stretches Al–O"}, {"frequency_cm-1": 464, "symmetry": "A″", "area_percent_of_strongest": "<1", "kinetic_energy_and_motion": "O 98%; stretches Al–O"}, {"frequency_cm-1": 473, "symmetry": "A′", "area_percent_of_strongest": 14, "kinetic_energy_and_motion": "O 75%, Al 25%; stretches Al–O"}, {"frequency_cm-1": 483, "symmetry": "A″", "area_percent_of_strongest": 3, "kinetic_energy_and_motion": "Al 72%, O 27%; stretches Al–O"}, {"frequency_cm-1": 488, "symmetry": "A″", "area_percent_of_strongest": 3, "kinetic_energy_and_motion": "Al 84%, O 15%; stretches Al–O"}, {"frequency_cm-1": 491, "symmetry": "A′", "area_percent_of_strongest": 7, "kinetic_energy_and_motion": "Al 61%, O 37%; stretches Al–O"}, {"frequency_cm-1": 496, "symmetry": "A″", "area_percent_of_strongest": 1, "kinetic_energy_and_motion": "O 63%, Al 37%; stretches Al–O"}, {"frequency_cm-1": 512, "symmetry": "A′", "area_percent_of_strongest": 31, "kinetic_energy_and_motion": "O 80%, Al 18%"}, {"frequency_cm-1": 528, "symmetry": "A″", "area_percent_of_strongest": 3, "kinetic_energy_and_motion": "O 100%"}, {"frequency_cm-1": 553, "symmetry": "A′", "area_percent_of_strongest": 3, "kinetic_energy_and_motion": "O 56%, Al 40%"}, {"frequency_cm-1": 562, "symmetry": "A′", "area_percent_of_strongest": 9, "kinetic_energy_and_motion": "O 61%, Al 35%"}, {"frequency_cm-1": 575, "symmetry": "A′", "area_percent_of_strongest": 20, "kinetic_energy_and_motion": "O 98%"}, {"frequency_cm-1": 607, "symmetry": "A″", "area_percent_of_strongest": 1, "kinetic_energy_and_motion": "O 91%; stretches Al–O"}, {"frequency_cm-1": 620, "symmetry": "A″", "area_percent_of_strongest": "<1", "kinetic_energy_and_motion": "O 89%; stretches Al–O"}, {"frequency_cm-1": 624, "symmetry": "A′", "area_percent_of_strongest": 1, "kinetic_energy_and_motion": "O 92%; stretches Al–O"}, {"frequency_cm-1": 647, "symmetry": "A′", "area_percent_of_strongest": 2, "kinetic_energy_and_motion": "O 91%; stretches Al–O"}, {"frequency_cm-1": 650, "symmetry": "A″", "area_percent_of_strongest": "<1", "kinetic_energy_and_motion": "O 91%; stretches Al–O"}, {"frequency_cm-1": 655, "symmetry": "A′", "area_percent_of_strongest": 9, "kinetic_energy_and_motion": "O 61%, Al 38%"}, {"frequency_cm-1": 663, "symmetry": "A″", "area_percent_of_strongest": "<1", "kinetic_energy_and_motion": "O 94%; stretches Al–O"}, {"frequency_cm-1": 694, "symmetry": "A′", "area_percent_of_strongest": 10, "kinetic_energy_and_motion": "O 99%; stretches Al–O"}, {"frequency_cm-1": 731, "symmetry": "A″", "area_percent_of_strongest": "<1", "kinetic_energy_and_motion": "O 99%; stretches Al–O"}], "optical_modes_by_where_symmetry_allows_them": {"Raman and infrared": "30A′ + 24A″"}, "mean_electronic_permittivity": 4.65}, "ground_state": {"method": "r²SCAN", "program": "dft", "energy_above_hull_meV_per_atom": 81, "magnetic_order": "none"}, "notes_on_the_results": {"notes": ["The line at 128 cm⁻¹ is 81% as strong as the strongest, so a small error could make them change places.", "In the vibration at 142 cm⁻¹, with the largest move of an atom taken as 0.1 Å, the first-order changes of length include −0.01 to +0.02 Å for Al–O (1.88 to 1.93 Å long, and changing most at 1.93) and −0.05 to +0.03 Å for Y–O (2.26 to 2.57 Å long, and changing most at 2.32).", "For the three strongest lines, the sites with at least 15% of the kinetic energy are: Y4 (39%), Y2 (24%) and Y1 (19%) in the A′ line at 142 cm⁻¹; Y3 (72%) in the A′ line at 128 cm⁻¹; O2 (20%), O5 (16%) and O3 (16%) in the A′ line at 339 cm⁻¹. An element's sites are numbered in the structure's order.", "With a least direct gap of only 2.34 eV in r²SCAN, the Raman strengths are rough, and in our test a gap of 1.2 eV gave ZnO the wrong strongest line. They grow fast as a gap narrows, so any error in the gap shows in them, and a laser of 2.33 eV that is near the real gap, or above it, gives other strengths, by resonance.", "Polar modes are given at their transverse frequencies, with only the Raman area that is scattered within about 15 cm⁻¹ of those. Their longitudinal and oblique waves scatter at other frequencies, up to 750 cm⁻¹, and are left out of the lines, the total and the shares."]}, "run_times": {"this_property": ["r²SCAN DFPT Γ-point phonons, permittivity and Born charges with their ground state (19 atoms, 72 k-points, further k-points of its own for the field's response): 36 s on 16 vCPUs (AMD EPYC).", "r²SCAN DFPT Raman tensors and χ⁽²⁾ with their ground state (19 atoms, 75 k-points, further k-points of its own for the field's response): 4.4 min on 16 vCPUs (Intel Xeon).", "Together these used 80 vCPU-minutes."]}}